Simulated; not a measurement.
{"formula": "Sr4BiI5", "space_group": "C2/m", "property": "point defect", "of": {"defect": "Bi on I's site", "site": ["I", "2c", 0, 0, 0.5]}, "method": {"name": "DD-RSH-CAM supercell at one k-point, with the atoms held where r²SCAN+rVV10 left them after a search in PBEsol, and corrected for its size", "program": "VASP 6.6.1, with our DFT code for the band gap and the permittivities, and pydefect 0.10.1 for the correction"}, "notes": ["Charges from +2 to −2 were calculated, in a supercell of 50 atoms whose images lie 12.5 Å apart. There, at one mean-value k-point, away from Γ, VASP relaxed 22 defect structures with PBEsol, and then, with r²SCAN+rVV10, the best at each charge that the defect held. A relaxation stops, often at its first step in the second functional, once it is predicted to gain under 4 meV more in the first or 8 meV in the second, and that gain is counted. One that runs out of steps may have up to 50 meV left. The size correction (after Kumagai and Oba) uses a static permittivity of 6.2 to 8.0 by axis. Of three sites it is on the one that is lowest at a charge of −2, by 0.04 and 0.43 eV in PBEsol. Its other charges were started only there, and on another site its levels may differ.", "The remaining notes are on the crystal's structure and ground state.", "Without spin–orbit coupling, the gap in r²SCAN+rVV10 of a compound of Pb, Bi or Po can be far wider than the real one, as it is in PbTe and Bi₂Te₃.", "With spin–orbit coupling a gap in r²SCAN+rVV10 is usually too narrow, so it needn't be nearer the real one than the gap without."], "caution": "Some of these results are doubtful; see the notes after them.", "structure": {"cell": {"a": 20.584, "b": 4.78, "c": 9.294, "beta": 106.03}, "sites": [["Sr", "4i", 0.1651, 0, 0.1063], ["Sr", "4i", 0.4955, 0, 0.7559], ["Bi", "2a", 0, 0, 0], ["I", "2c", 0, 0, 0.5], ["I", "4i", 0.3322, 0, 0.1509], ["I", "4i", 0.3278, 0, 0.6485]], "relaxed_in": "r²SCAN+rVV10", "starting_structure": "a calculated one from the Open Quantum Materials Database"}, "values": {"stable_charges": null, "transition_levels": null}, "ground_state": {"method": "r²SCAN+rVV10", "program": "our DFT code", "energy_above_hull_meV_per_atom": 7, "magnetic_order": "none"}, "notes_on_the_results": {"notes": ["VASP then ran DD-RSH-CAM on five of the defect's structures and on the perfect cell, with the atoms held. Those are the states that were stable in r²SCAN or might become so, and the hybrid hasn't tested any other charge. The valence-band top is the perfect cell's highest level, moved by r²SCAN's step from its k-point to the true top, and the gap of 2.7 eV is DD-RSH-CAM's by our DFT code. These values leave out spin–orbit coupling, which narrows the ground state's gap by 0.28 eV. DD-RSH-CAM's share of exact exchange falls from 100% at short range to 24% at long range, which is the inverse of the crystal's electronic permittivity, and is half way between at 0.4 Å.", "Its levels in DD-RSH-CAM aren't settled, since not every run finished soundly.", "Counting from the valence-band top, the study from r²SCAN+rVV10's energies, in HSE06's gap of 2.0 eV, has (+1/0) at 0.06 eV; (0/−1) at 0.61 eV; (−1/−2) at 1.62 eV. That puts (+1/0) 1.92 eV, (0/−1) 1.38 eV and (−1/−2) 0.36 eV below HSE06's conduction-band bottom.", "These further numbers aren't settled. By DD-RSH-CAM's own states, at +1, 0, −1 and −2, (+1/0) lies 0.53 eV above the valence-band top, (0/−1) lies 0.95 eV above the valence-band top and (−1/−2) lies 0.56 eV below the conduction-band bottom."], "on_the_method": {"known_error": "This sort of defect wasn't checked systematically, but donors' levels deeper than 0.1 eV were 0.4 eV from measured ones on average, and anion vacancies' 0.2 eV."}}, "run_times": {"this_property": ["Our DFT code, r²SCAN DFPT permittivity and Born charges with their ground state (10 atoms, 36 k-points, further k-points of its own for the field's response): 2.6 min on 16 vCPUs (Intel Xeon).", "Our DFT code, RPA@r²SCAN dielectric matrix at one q-point with its ground state (10 atoms, 3 k-points, 1,833 empty bands, 150 eV screening cutoff): 2.0 min on 16 vCPUs (Intel Xeon).", "Our DFT code, DD-RSH-CAM single point (10 atoms, 30 k-points): 3.1 min on 16 vCPUs (Intel Xeon).", "Our DFT code, DD-RSH-CAM's screened stand-in single point with band energies (10 atoms, 30 k-points, bands at 1 k-point): 4.3 min on 16 vCPUs (Intel Xeon).", "Our DFT code, r²SCAN single point, 2 runs (10 atoms): 7 s (24 k-points) and 32 s (96 k-points) on 4 vCPUs.", "Our DFT code, r²SCAN single point with band energies (10 atoms, 24 k-points, bands at 74 k-points): 14 s on 16 vCPUs (Intel Xeon).", "Our DFT code, r²SCAN single point with band energies, 2 runs (10 atoms): 13 s (48 k-points, bands at 4 k-points) and 30 s (24 k-points, bands at 37 k-points) on 4 vCPUs (Intel Xeon).", "Our DFT code, HSE06 single point with band energies (10 atoms, 30 k-points, bands at 2 k-points): 2.5 min on 16 vCPUs (Intel Xeon).", "Our DFT code, r²SCAN DFPT Γ-point phonons, permittivity and Born charges with their ground state (10 atoms, 36 k-points, further k-points of its own for the field's response): 2.2 min on 16 vCPUs (Intel Xeon).", "pydefect, finite-size charge corrections, 25 runs: 2 to 3 s each on 4 vCPUs, summing to 54 s.", "Its runs, timed or not, include those on the perfect crystal, and the semilocal search for the defect's structures."]}}